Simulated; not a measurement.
{"formula": "Mg5In8Sn", "space_group": "I-4", "property": "relaxed structure and formation energy", "method": {"name": "r²SCAN", "program": "dft", "known_error": "On alloys and other crystals with few anions or none in our tests, it missed measured formation enthalpies by 0.05 eV per atom and volumes by 1.5% on average. Its competing phases and elements may have used any of our builds. Put on one zero, their energies agreed within 0.13 meV per atom in nine of ten, but about one magnetic run in fifty ended in another state."}, "notes": ["The values with spin–orbit coupling rest on a further run, with no atom moved. All the others leave it out.", "The hull is built from a list of measured and predicted phases of these elements, in the same method. Most of those were relaxed by a learned potential and then loosely by DFT, which in a few left the potential's cell as it was.", "The states at the Fermi level are averaged over about 0.1 eV.", "A label such as Mg1 counts that element's sites, in the structure's order.", "The formation energy is relative to hcp Mg, tetragonal In and grey Sn.", "Our list of phases has no other structure of this formula, so none was compared.", "r²SCAN puts grey tin, the reference for Sn, about 0.1 eV per atom too far below white tin, the metal (against the real difference in Mehl et al., arXiv:2010.07168). So a metal's formation energy can be about 0.1 eV too high for each Sn atom, as our fit to measured intermetallics also finds, with a wide scatter. That changes its energy above the hull only where elemental Sn is a competing phase."], "caution": "Some of these results are doubtful; see the notes after them.", "structure": {"cell": {"a": 9.355, "c": 8.109}, "sites": [["Mg", "2a", 0, 0, 0], ["Mg", "8g", 0.1186, 0.1349, 0.6231], ["In", "8g", 0.0515, 0.3353, 0.9173], ["In", "8g", 0.1536, 0.1891, 0.2536], ["Sn", "2c", 0, 0.5, 0.25]], "relaxed_in": "r²SCAN", "before_relaxation": {"source": "a calculated one from the Alexandria database", "space_group": "I-4", "cell": {"a": 9.025, "c": 8.897}, "sites": [["Mg", "2a", 0, 0, 0], ["Mg", "8g", 0.1178, 0.1887, 0.5921], ["In", "8g", 0.0637, 0.3368, 0.9187], ["In", "8g", 0.1153, 0.1777, 0.2544], ["Sn", "2c", 0, 0.5, 0.25]]}}, "values": {"formation_energy_eV_per_atom": -0.027, "energy_above_hull_meV_per_atom": 101, "cohesive_energy_eV_per_atom": 2.24, "band_gap_eV": 0.0, "states_at_fermi_level_per_eV_per_atom": 0.36, "unenhanced_sommerfeld_coefficient_mJ_per_K2_per_mol_of_atoms": 0.84, "density_g_per_cm3": 5.42, "volume_Å3_per_atom": 25.35, "magnetic_order": "none", "formation_energy_with_spin_orbit_eV_per_atom": -0.03, "band_gap_with_spin_orbit_eV": 0.0, "states_at_fermi_level_with_spin_orbit_per_eV_per_atom": 0.36, "dimensions_of_bonding": 3, "is_polar": false, "nearest_neighbours_Å": {"Mg–In": 2.89, "In–In": 3.07, "In–Sn": 3.14}, "neighbours": {"Mg1": "8 In (4 at 3.07 and 4 at 3.24 Å) and 4 Mg at 3.49 Å", "Mg2": "6 In (5 at 2.89 to 3.10 and 1 at 3.52 Å) and 4 Mg (2 at 3.10, 1 at 3.36 and 1 at 3.49 Å)", "In1": "6 In at 3.07 to 3.55 Å, 3 Mg (1 at 3.10, 1 at 3.24 and 1 at 3.52 Å) and 1 Sn at 3.14 Å", "In2": "5 Mg at 2.89 to 3.07 Å, 3 In (1 at 3.07, 1 at 3.14 and 1 at 3.20 Å) and 1 Sn at 3.24 Å", "Sn": "8 In (4 at 3.14 and 4 at 3.24 Å)"}, "shortest_distances_of_other_pairs_Å": {"Mg–Sn": 3.92}, "lowest_mixture_of_other_formulas": [{"formula": "Mg2In5", "space_group": "P4/mbm", "share_of_atoms": 0.75, "formation_energy_eV_per_atom": -0.096, "structure_is_by_analogy": true}, {"formula": "Mg2Sn", "space_group": "Fm-3m", "share_of_atoms": 0.214, "formation_energy_eV_per_atom": -0.26, "structure_is_from": "the Materials Project"}, {"formula": "In", "share_of_atoms": 0.036}], "energy_above_that_mixture_meV_per_atom": 101}, "notes_on_the_results": {"notes": ["DFT reaches this structure both by itself and after a learned potential has taken the relaxation's first steps. No distortion of lower symmetry was looked for, except any that an order of spins or orbitals brings, so the crystal may be unstable against one.", "The crystal's relaxation moved far from the starting structure.", "No moments survive from a start with parallel spins."]}, "run_times": {"relaxation_and_ground_state": ["The learned potential PET-MAD, first guess at the structure, which DFT may not use (14 atoms): 15 s on 4 vCPUs (AMD EPYC).", "r²SCAN single point, 3 runs (14 atoms): from 32 s to 40 s (both of those: 3×3×3 k-mesh, spin-polarised) on 4 vCPUs (Intel Xeon), summing to 1.7 min.", "r²SCAN single point, 2 runs (14 atoms): 16 s (96 k-points, spin-polarised, light settings) and 27 s (256 k-points) on 16 vCPUs (Intel Xeon).", "r²SCAN relaxation, 4 runs (14 atoms): from 11 s (45 k-points, 2 steps) to 32 s (256 k-points, 5 steps) on 16 vCPUs (Intel Xeon), summing to 78 s.", "r²SCAN single point with band energies (14 atoms, 5×5×5 k-mesh, bands at 87 k-points): 27 s on 16 vCPUs (Intel Xeon).", "r²SCAN single point with density of states (14 atoms, 45 k-points, 360-point k-mesh for the density of states): 19 s on 16 vCPUs (Intel Xeon).", "r²SCAN+SOC single point with density of states (14 atoms, 45 k-points, 360-point k-mesh for the density of states): 53 s on 16 vCPUs (Intel Xeon).", "Together these used 67 vCPU-minutes."]}}